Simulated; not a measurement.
{"formula": "HgGa2Br8", "space_group": "C2/m", "property": "band gap", "method": {"name": "HSE06, without phonons or spin–orbit coupling, but for the values that name the coupling", "program": "dft", "known_error": "In our tests on 31 oxides and halides of Zn, Cd, Ga, In, Ge, Sn or Sb, HSE06's gap was nearly always narrower than the measured one, by 0.55 eV on average."}, "notes": ["The change that spin–orbit coupling makes to the gap is from HSE06 made self-consistent with it."], "caution": "The crystal's structure or ground state is in some doubt; see the notes after the results.", "values": {"band_gap_eV": 3.22, "gap_type": "direct", "valence_top_at": "Γ", "conduction_bottom_at": "Γ", "least_direct_gap_eV": 3.22, "band_gap_with_spin_orbit_eV": 3.12, "gap_type_with_spin_orbit": "indirect, but nearly direct", "least_direct_gap_with_spin_orbit_eV": 3.14}, "structure": {"cell": {"a": 13.655, "b": 7.965, "c": 6.429, "beta": 93.17}, "sites": [["Hg", "2a", 0, 0, 0], ["Ga", "4i", 0.181, 0, 0.6232], ["Br", "4i", 0.1808, 0, 0.259], ["Br", "4i", 0.3408, 0, 0.751], ["Br", "8j", 0.0898, 0.2312, 0.7458]], "relaxed_in": "r²SCAN+rVV10", "starting_structure": "a calculated one from the Alexandria database"}, "ground_state": {"method": "r²SCAN+rVV10", "program": "dft", "energy_above_hull_meV_per_atom": 8, "band_gap_eV": 2.47, "band_gap_with_spin_orbit_eV": 2.41, "magnetic_order": "none"}, "notes_on_the_results": {"notes": ["The remaining notes are on the crystal's structure and ground state.", "The crystal's relaxation moved far from the starting structure.", "The crystal lies 8 meV per atom above another structure of this formula, one from Alexandria in space group C2/c."]}, "run_times": {"this_property": ["HSE06 single point with band energies, 2 runs (11 atoms): 16 s (18 k-points, bands at 1 k-point) and 21 s (36 k-points, bands at 3 k-points) on 16 vCPUs (Intel Xeon).", "HSE06+SOC single point with band energies (11 atoms, 18 k-points, bands at 1 k-point): 85 s on 16 vCPUs (Intel Xeon).", "Together these used 33 vCPU-minutes."]}}